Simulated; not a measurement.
{"formula": "La6InGe2", "space_group": "Immm", "property": "electric field gradients and quadrupole couplings", "method": {"name": "r²SCAN", "program": "dft", "known_error": "In our tests on 74 crystals, none a known magnet or with a U, 83 quadrupole couplings lay typically 10% from the measured ones, but small ones can be far off, and in four salts with nearly degenerate d orbitals Fe's Mössbauer splittings were mostly 1.6 to 3 times too large."}, "notes": ["The gradients are for atoms at rest. Vzz is the tensor's principal value of largest size. A coupling is the size of eQVzz/h, for the isotope's tabulated quadrupole moment Q (Stone, IAEA, INDC(NDS)-0833, 2021). A site's number counts its element's sites in the structure's order.", "Spin–orbit coupling is left out, which can move the gradients at and beside In. In our tests it moved some heavy elements' by next to nothing, and Bi's in Bi₂Se₃ by over half.", "The gradients are those of the magnetic state, whose order, uneven filling of the orbitals or slight distortion can give a site a gradient or an asymmetry that the structure's symmetry forbids. Where it makes a site's atoms differ, the largest is given. An NQR line leaves out the hyperfine field of that order, which would split it."], "caution": "Some of these results are doubtful; see the notes after them.", "structure": {"cell": {"a": 10.12, "b": 10.579, "c": 10.763}, "sites": [["La", "8l", 0, 0.2022, 0.2491], ["La", "8m", 0.2936, 0, 0.3255], ["La", "8n", 0.2738, 0.1797, 0], ["In", "2a", 0, 0, 0], ["In", "2c", 0.5, 0.5, 0], ["Ge", "4g", 0, 0.3616, 0], ["Ge", "4j", 0.5, 0, 0.1164]], "relaxed_in": "r²SCAN", "starting_structure": "a calculated one from the Alexandria database"}, "values": {"sites": {"La1": {"Vzz_1e21_V_per_m2": 14.4, "asymmetry": 0.68, "isotope": "139La", "quadrupole_coupling_size_MHz": 72.0, "highest_NQR_line_MHz": 14.7}, "La2": {"Vzz_1e21_V_per_m2": 7.45, "asymmetry": 0.99, "isotope": "139La", "quadrupole_coupling_size_MHz": 37.1, "highest_NQR_line_MHz": 7.1}, "La3": {"Vzz_1e21_V_per_m2": -11.8, "asymmetry": 0.49, "isotope": "139La", "quadrupole_coupling_size_MHz": 58.9, "highest_NQR_line_MHz": 12.3}, "In1": {"Vzz_1e21_V_per_m2": -2.59, "asymmetry": 0.2, "Vzz_axis": "along b", "isotope": "115In", "quadrupole_coupling_size_MHz": 48.4, "highest_NQR_line_MHz": 8.04}, "In2": {"Vzz_1e21_V_per_m2": -7.07, "asymmetry": 0.76, "Vzz_axis": "along c", "isotope": "115In", "quadrupole_coupling_size_MHz": 132, "highest_NQR_line_MHz": 21.0}, "Ge1": {"Vzz_1e21_V_per_m2": 12.1, "asymmetry": 0.19, "isotope": "73Ge", "quadrupole_coupling_size_MHz": 57.5, "highest_NQR_line_MHz": 9.55}, "Ge2": {"Vzz_1e21_V_per_m2": 6.54, "asymmetry": 0.98, "isotope": "73Ge", "quadrupole_coupling_size_MHz": 31.0, "highest_NQR_line_MHz": 4.74}}}, "ground_state": {"method": "r²SCAN", "program": "dft", "energy_above_hull_meV_per_atom": 51, "magnetic_order": "ferromagnetic"}, "notes_on_the_results": {"notes": ["By Löwdin's projections, In1's p orbital along the axis of Vzz holds 0.75 electrons, and the two across it 0.81 each on average; In2's p orbital along the axis of Vzz holds 0.89 electrons, and the two across it 0.86 each on average. These counts move charge from anions to cations, so they compare only between sites with like neighbours, and to about 0.03 electron. In our tests an imbalance of under 0.2 electron followed the gradient poorly.", "At La1, La2, La3, Ge1 and Ge2, a coarser mesh of k-points may change the gradient by up to a quarter, or by 0.04 × 10²¹ V/m² where it is small.", "Where the asymmetry is near 1, Vzz's sign and axis say little.", "The remaining notes are on the crystal's structure and ground state.", "DFT often gives a metal weak moments that the real one lacks, so this one's may not be real."]}, "run_times": {"this_property": ["r²SCAN single point with electric field gradients, 2 runs (18 atoms, spin-polarised): 68 s (192 k-points) and 4.6 min (7×7×7 k-mesh) on 16 vCPUs.", "r²SCAN single point (18 atoms, 192 k-points, spin-polarised): 2.5 min on 16 vCPUs (Intel Xeon).", "Together these used 2.2 vCPU-hours."]}}